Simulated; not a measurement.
{"formula": "LaMg2VN4", "space_group": "Pmn2_1", "property": "Bader charges", "method": {"name": "r²SCAN, with Bader's analysis of the density", "program": "our DFT code", "known_error": "In our tests on over 100 crystals, our DFT code's and VASP's mean charges of an element differed by 0.01 e in the median, and by about 0.3 e at most, in perchlorates, where our DFT code's match a calculation with all the electrons."}, "notes": ["Sites are numbered by element in the order of the structure's list, and are given only where an element's atoms differ by 0.05 e or more.", "A Bader charge is not an oxidation state: in a salt it's usually smaller, and in an alloy it also counts how the atoms share the space.", "Our own script averages the atoms' charges, and gives any maximum of the density on a bond between two like atoms of a non-metal or metalloid to those atoms.", "The remaining notes are on the crystal's structure and ground state.", "The gap in r²SCAN is typically 20 to 30% too narrow, by our tests."], "values": {"mean_charges_e": {"La": 1.89, "Mg": 1.69, "V": 1.96, "N": -1.81}, "charges_of_unlike_sites_e": {"N1": -1.84, "N2": -1.77, "N3": -1.81}, "mean_basin_volumes_Å3": {"La": 20.6, "Mg": 5.4, "V": 7.9, "N": 18.2}}, "structure": {"cell": {"a": 7.1, "b": 5.826, "c": 5.427}, "sites": [["La", "2a", 0, 0.1499, 0], ["Mg", "4b", 0.2454, 0.3397, 0.485], ["V", "2a", 0, 0.8051, 0.4786], ["N", "2a", 0, 0.1201, 0.5212], ["N", "2a", 0, 0.7665, 0.1488], ["N", "4b", 0.2074, 0.6729, 0.6067]], "relaxed_in": "r²SCAN", "starting_structure": "a calculated one from the Alexandria database"}, "ground_state": {"method": "r²SCAN", "program": "our DFT code", "energy_above_hull_meV_per_atom": 0, "magnetic_order": "none"}, "run_times": {"this_property": ["Our DFT code, r²SCAN single point with Bader charges (16 atoms, 180 k-points): 42 s on 4 vCPUs (AMD EPYC)."]}}